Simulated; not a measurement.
{"formula": "HfI4", "space_group": "C2/c", "property": "doping limits", "method": {"name": "r²SCAN+rVV10 supercells of the charged native defects, at one k-point, corrected for their size, and set against HSE06's band edges", "program": "VASP 6.6.1, with our DFT code for the band edges and the permittivity, and pydefect 0.10.1 for the correction", "known_error": "Where two crystals' limits differed by 0.75 eV or more, the one with the lower value had reached the higher measured carrier density in 26 of 26 p-type pairs, mostly against three oxides, and 36 of 47 n-type ones, and in wide gaps the limits can be too hopeful by 0.7 eV or more."}, "notes": ["A limit is the Fermi level at which the first of these native defects costs nothing, and says nothing of whether a dopant dissolves or is shallow. The growth may be as rich in I as the element is at 0 K, and isn't limited by the hot gas.", "The remaining notes are on the crystal's structure and ground state.", "The gap of a halide in r²SCAN+rVV10 is typically 25 to 35% too narrow, by our tests.", "With spin–orbit coupling a gap in r²SCAN+rVV10 is usually too narrow, so it needn't be nearer the real one than the gap without."], "caution": "Some of these results are doubtful; see the notes after them.", "values": {"host_band_gap_eV": 2.86, "p_type_limit_above_valence_band_eV": -0.32, "n_type_limit_below_conduction_band_eV": -0.78, "growth_for_these_limits": "the best for each doping", "are_only_lower_bounds": true}, "structure": {"cell": {"a": 11.801, "b": 11.813, "c": 12.918, "beta": 116.36}, "sites": [["Hf", "8f", 0.0772, 0.1385, 0.1248], ["I", "8f", 0.0535, 0.3658, 0.115], ["I", "8f", 0.0633, 0.1161, 0.6201], ["I", "8f", 0.1742, 0.1172, 0.37], ["I", "8f", 0.1898, 0.3759, 0.8645]], "relaxed_in": "r²SCAN+rVV10", "starting_structure": "a measured one from the Crystallography Open Database"}, "ground_state": {"method": "r²SCAN+rVV10", "program": "our DFT code", "energy_above_hull_meV_per_atom": 0, "magnetic_order": "none"}, "notes_on_the_results": {"notes": ["The limits are from vacancies of Hf and I; interstitial Hf and I; the antisites I on Hf and Hf on I. Of the sites of I, only three were calculated. Net charges are in brackets, with any spin. With its electrons paired, each is taken at its usual charges, or, if it has none, at growing charges of both signs, up to one that is too great for it, and beyond 4 only as far as its ions' full charges lead. Unpaired electrons are tried where one of those states has a level for them. A listed state needn't be the defect's stable one anywhere in the gap, and at a high charge may include carriers that the host traps beside it. The supercell has 60 atoms, and its images lie 11.8 Å apart. There, at one mean-value k-point, away from Γ, VASP relaxed 70 defect structures with PBEsol, and then, with r²SCAN+rVV10, each defect's best at each charge that it held. A relaxation stops, often at its first step in the second functional, once it is predicted to gain under 4 meV more in the first or 8 meV in the second, and that gain is counted. One that runs out of steps may have up to 50 meV left. The size correction (after Kumagai and Oba) uses a static permittivity of 5.5 to 9.0 by axis.", "Aligned by the mean electrostatic potential, HSE06's valence-band top lies 0.31 eV below r²SCAN+rVV10's, and its conduction-band bottom 0.24 eV above r²SCAN+rVV10's, whose gap is 2.31 eV with the supercell's settings. These values leave out spin–orbit coupling, which narrows the ground state's gap by 0.28 eV. HSE06 can make a gap this wide too narrow, and both limits too hopeful. In our tests the limits were up to 0.7 eV too hopeful in main-group oxides and nitrides, and the gaps fell shortest in salts, while those of titanates and a tantalate were about right. The chemical potentials are bounded by the crystal's competing phases, calculated in our DFT code with r²SCAN+rVV10 at 0 K. Any lower form of its own formula is ignored.", "p-type limit: −0.32 eV, counted from the valence-band top into the gap, and so inside the band. Only with the Fermi level there would interstitial I (2+, spin 1/2) and interstitial Hf (4+) cost nothing. In a gap this wide, the error in that edge leaves it open whether p-type doping is hindered. This is in the growth that favours p-type doping most, with chemical potentials, counted from the elements at 0 K, of −4.88 eV for Hf and −0.06 eV for I.", "In that growth, with the Fermi level at the valence-band top, the formation energies, in the order in which the donors would pin it, are 0.64 eV for interstitial I (2+, spin 1/2), 1.28 eV for interstitial Hf (4+), 0.33 eV for interstitial I (+), 0.41 eV for the I vacancy (+), 1.71 eV for interstitial Hf (3+, spin 1/2), 3.46 eV for Hf on I (5+), 3.52 eV for Hf on I (4+, spin 1/2), 1.23 eV for I on Hf (+), 4.08 eV for Hf on I (3+), 5.09 eV for Hf on I (2+, spin 1/2) and 6.77 eV for Hf on I (+, spin 1). Where a defect costs more at a greater charge, by these energies it never takes that charge with the Fermi level in the gap. Interstitial I (2+, spin 1/2) has 2 I at 2.85 to 2.88 Å, and 2 I atoms have moved 0.7 to 0.9 Å away from it.", "n-type limit: −0.78 eV, counted from the conduction-band bottom into the gap, and so inside the band. Only with the Fermi level there would the Hf vacancy (4−) cost nothing. This is in the growth that favours n-type doping most, with chemical potentials, counted from the elements at 0 K, of −0.65 eV for Hf and −1.12 eV for I, in equilibrium with solid HfI₃.", "In that growth, with the Fermi level at the conduction-band bottom, the formation energies, in the order in which the acceptors would pin it, are 3.13 eV for the Hf vacancy (4−), 2.71 eV for the Hf vacancy (3−, spin 1/2), 0.99 eV for the I vacancy (−), 3.45 eV for I on Hf (3−), 4.35 eV for Hf on I (3−), 1.51 eV for interstitial I (−), 3.79 eV for Hf on I (2−, spin 1/2), 4.14 eV for I on Hf (2−, spin 1/2), 2.47 eV for Hf on I (−) and 5.19 eV for I on Hf (−). Where a defect costs more at a greater charge, by these energies it never takes that charge with the Fermi level in the gap. Around the Hf vacancy (4−), its 6 nearest I (at first 2.70 to 3.01 Å away) move by up to 0.5 Å outwards.", "I on Hf (3+) and I on Hf (2+) are left out, since each doesn't hold that charge here, and takes electrons from the valence band or from distant atoms. I on Hf (5−) and I on Hf (4−) are left out, since each doesn't hold that charge here, and gives electrons to the conduction band or to distant atoms. Whether a defect holds a charge was tested only in PBEsol or r²SCAN, so a state that is left out might be held with the Fermi level between r²SCAN's band edge and HSE06's. Both limits lie beyond r²SCAN's own band edges, so such a state could pin the Fermi level sooner. A hole or an electron in a wide orbital that is made of a band's own states is taken to move with that band's edge from r²SCAN to HSE06. The formation energies above include that change, which is 0.31 eV for interstitial I (2+, spin 1/2). Far inside a band, a charge state that wasn't calculated can form first. So may one that the defect doesn't hold at the band's edge. Such a limit can therefore be too hopeful, by up to about 1 eV.", "A self-trapped hole in the perfect crystal, which isn't counted here, costs nothing with the Fermi level 0.23 eV above the valence-band top, so by this method it pins the Fermi level there first.", "The remaining notes are on the crystal's structure and ground state.", "The ground state's band edges weren't searched for again with spin–orbit coupling, so its gap with that may be too wide."]}, "run_times": {"this_property": ["Our DFT code, r²SCAN single point (20 atoms, 12 k-points): 16 s on 4 vCPUs (AMD EPYC).", "Our DFT code, r²SCAN single point (20 atoms, 75 k-points): 20 s on 16 vCPUs (AMD EPYC).", "Our DFT code, r²SCAN single point with band energies, 2 runs (20 atoms): 16 s (30 k-points, bands at 4 k-points) and 37 s (12 k-points, bands at 42 k-points) on 16 vCPUs.", "Our DFT code, r²SCAN single point with band energies (20 atoms, 12 k-points, bands at 5 k-points): 25 s on 4 vCPUs (AMD EPYC).", "Our DFT code, HSE06 single point with band energies (20 atoms, 12 k-points, bands at 1 k-point): 6.4 min on 32 vCPUs (Intel Xeon).", "Our DFT code, r²SCAN DFPT Γ-point phonons, permittivity and Born charges with their ground state (20 atoms, 24 k-points, further k-points of its own for the field's response): 4.4 min on 16 vCPUs (Intel Xeon).", "pydefect, finite-size charge corrections, 92 runs: 2 to 4 s each on 4 vCPUs, summing to 4.0 min.", "Its runs, timed or not, include those on the perfect crystal, and any on an element, but not those behind its hull of competing phases."]}}